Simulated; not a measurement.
{"formula": "CaEuPBr", "space_group": "R3m", "property": "plasma frequency and Fermi velocity", "method": {"name": "r²SCAN+rVV10", "program": "The DFT code and BoltzTraP2 26.3.1", "known_error": "In our tests on 28 metals, its plasma frequencies missed the measured ones by 13% in the median and were mostly too high, most of all in the magnets Fe and FeSn, at 1.7 and 2.6 times the measured."}, "notes": ["BoltzTraP2 interpolated the bands from 512 irreducible k-points. The sums over the Fermi surface are at 300 K, without spin–orbit coupling. The plasma frequency is Drude's, unscreened. All electrons are taken to have one mean free path λ, which isn't calculated. Correlations that make electrons heavier are left out.", "These are the figures of the magnetic order that is given, and can change much with that order.", "The remaining notes are on the crystal's structure and ground state.", "r²SCAN can make the volume of a compound of divalent Eu 5% too small."], "caution": "Some of these results are doubtful; see the notes after them.", "structure": {"cell": {"a": 4.25, "c": 21.191}, "sites": [["Ca", "3a", 0, 0, 0], ["Eu", "3a", 0, 0, 0.4736], ["P", "3a", 0, 0, 0.7343], ["Br", "3a", 0, 0, 0.239]], "relaxed_in": "r²SCAN+rVV10", "starting_structure": "a calculated one from the Open Quantum Materials Database"}, "values": {"plasma_frequency_eV": 0.55, "rms_fermi_velocity_1e5_m_per_s": 1.49, "resistivity_times_mean_free_path_1e-16_ohm_m2": 383, "lowest_plasma_frequency_eV": 0.47, "highest_plasma_frequency_eV": 0.59, "resistivity_times_mean_free_path_along_best_axis_1e-16_ohm_m2": 333, "resistivity_times_mean_free_path_along_worst_axis_1e-16_ohm_m2": 551, "spin_polarisation_of_current_percent": 100}, "ground_state": {"method": "r²SCAN+rVV10", "program": "dft", "energy_above_hull_meV_per_atom": 8, "magnetic_order": "ferromagnetic", "kind_of_order_is_decided_in_this_method": false}, "notes_on_the_results": {"notes": ["The plasma frequency is 0.59 eV in the ab plane and 0.47 along c, with a root mean square of 0.55.", "The resistivity times λ is 333 × 10⁻¹⁶ Ω m² in the ab plane and 551 along c, with a harmonic mean of 383.", "The mean plasma frequency is 0.55 eV for the majority spin and 0.01 eV for the minority spin, which add in squares. In these sums the two spins have 0.14 and 0.00 states per eV and atom. With one relaxation time, the current's spin polarisation is 100%, in favour of the majority spin.", "r²SCAN+rVV10 puts europium's filled 4f states too high, so the real crystal may be a semiconductor, with no Fermi surface.", "In this method it has few carriers, whose number rests on a slight overlap of the bands, so these figures are only rough.", "The remaining notes are on the crystal's structure and ground state.", "The magnetic order is undecided, since the lowest states are too close to rank with confidence.", "r²SCAN puts europium's filled 4f states too high, which often closes a gap, and then makes its magnetic order unreliable. In that functional the crystal's electrons nearly fill whole bands, so the real one may well be a semiconductor.", "r²SCAN+rVV10 can choose the wrong magnetic order in a metal."]}, "run_times": {"this_property": ["r²SCAN+rVV10 single point with band energies, 5 runs (4 atoms, 2,048 k-points, spin-polarised): from 21 s (bands at 320 k-points) to 33 s (bands at 512 k-points) on 16 vCPUs (Intel Xeon), summing to 2.3 min.", "BoltzTraP2, band interpolation and Boltzmann transport, 3 runs (4 atoms, 9 bands): from 7 s (213 irreducible k-points) to 8 s (512 irreducible k-points) on 4 vCPUs (Intel Xeon), summing to 23 s.", "Together these used 38 vCPU-minutes."]}}